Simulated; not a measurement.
{"formula": "Cs2PbBr3Cl", "space_group": "Immm", "property": "electric field gradients and quadrupole couplings", "method": {"name": "r²SCAN+rVV10", "program": "dft", "known_error": "In our tests on 74 crystals, 83 quadrupole couplings of various elements lay typically 10% from the measured ones, and within 25% four times in five, though small ones can be far off."}, "notes": ["The gradients are for atoms at rest. Vzz is the tensor's principal value of largest size. A coupling is the size of eQVzz/h, for the isotope's tabulated quadrupole moment Q (Stone, IAEA, INDC(NDS)-0833, 2021). A site's number counts its element's sites in the structure's order.", "Spin–orbit coupling is left out, which can move the gradients at and beside Pb. In our tests it moved some heavy elements' by next to nothing, and Bi's in Bi₂Se₃ by over half.", "We haven't compared a gradient at Pb with measurement, so the known error doesn't cover it.", "The remaining notes are on the crystal's structure and ground state.", "Without spin–orbit coupling, the gap in r²SCAN+rVV10 of a halide of Tl or Pb is typically about 10% too narrow.", "With spin–orbit coupling a gap in r²SCAN+rVV10 is usually too narrow, so it needn't be nearer the real one than the gap without."], "caution": "Some of these results are doubtful; see the notes after them.", "values": {"sites": {"Cs": {"Vzz_1e21_V_per_m2": -2.37, "asymmetry": 0.21, "isotope": "133Cs", "quadrupole_coupling_size_MHz": 0.196, "highest_NQR_line_MHz": 0.042}, "Pb": {"Vzz_1e21_V_per_m2": 5.62, "asymmetry": 0.88}, "Br1": {"Vzz_1e21_V_per_m2": 17.3, "asymmetry": 0.17, "isotope": "79Br", "quadrupole_coupling_size_MHz": 129, "highest_NQR_line_MHz": 64.9}, "Br2": {"Vzz_1e21_V_per_m2": 9.17, "asymmetry": 0.07, "isotope": "79Br", "quadrupole_coupling_size_MHz": 68.4, "highest_NQR_line_MHz": 34.2}, "Cl": {"Vzz_1e21_V_per_m2": 7.9, "asymmetry": 0.22, "Vzz_axis": "along a (towards a neighbouring Pb)", "isotope": "35Cl", "quadrupole_coupling_size_MHz": 15.6, "highest_NQR_line_MHz": 7.86}}}, "structure": {"cell": {"a": 5.609, "b": 5.822, "c": 18.017}, "sites": [["Cs", "4i", 0, 0, 0.362], ["Pb", "2a", 0, 0, 0], ["Br", "2d", 0.5, 0, 0.5], ["Br", "4i", 0, 0, 0.1663], ["Cl", "2b", 0, 0.5, 0.5]], "relaxed_in": "r²SCAN+rVV10", "starting_structure": "a calculated one from the Alexandria database"}, "ground_state": {"method": "r²SCAN+rVV10", "program": "dft", "energy_above_hull_meV_per_atom": 27, "magnetic_order": "none"}, "notes_on_the_results": {"notes": ["By Löwdin's projections, Cl's p orbital along the axis of Vzz holds 1.70 electrons, and the two across it 1.89 each on average. These counts move charge from anions to cations, so they compare only between sites with like neighbours, and to about 0.03 electron. In our tests an imbalance of under 0.2 electron followed the gradient poorly.", "Where the asymmetry is near 1, Vzz's sign and axis say little."]}, "run_times": {"this_property": ["r²SCAN+rVV10 single point with electric field gradients (7 atoms, 147 k-points): 17 s on 4 vCPUs (Intel Xeon).", "r²SCAN+rVV10 single point (7 atoms, 147 k-points): 26 s on 4 vCPUs (Intel Xeon).", "Together these used 2.9 vCPU-minutes."]}}